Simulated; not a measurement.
{"formula": "C8H11NO2S", "space_group": "P-1", "property": "electric field gradients and quadrupole couplings", "method": {"name": "r²SCAN+rVV10", "program": "dft", "known_error": "In our tests on 74 crystals, 83 quadrupole couplings of various elements lay typically 10% from the measured ones, and within 25% four times in five, though small ones can be far off."}, "notes": ["The gradients are for atoms at rest. Vzz is the tensor's principal value of largest size. A coupling is the size of eQVzz/h, for the isotope's tabulated quadrupole moment Q (Stone, IAEA, INDC(NDS)-0833, 2021). A site's number counts its element's sites in the structure's order.", "Our tests had no ²H, and no ¹⁴N in a molecule. Where water or a CH₃, NH₃ or NH₄ group turns, a measured coupling is an average, and can be far smaller.", "The remaining notes are on the crystal's structure and ground state.", "In a crystal of molecules, the gap in r²SCAN+rVV10 was typically 35 to 45% narrower than by G₀W₀ in our tests."], "caution": "The crystal's structure or ground state is in some doubt; see the notes after the results.", "structure": {"cell": {"a": 5.694, "b": 9.058, "c": 8.611, "alpha": 82.34, "beta": 88.02, "gamma": 70.18}, "sites": [["C", "2i", 0.0555, 0.0671, 0.1721], ["C", "2i", 0.1116, 0.8253, 0.3499], ["C", "2i", 0.1586, 0.1663, 0.055], ["C", "2i", 0.1374, 0.1192, 0.6074], ["C", "2i", 0.2052, 0.9174, 0.2402], ["C", "2i", 0.1959, 0.8792, 0.7838], ["C", "2i", 0.2678, 0.4969, 0.7292], ["C", "2i", 0.2916, 0.9719, 0.6754], ["H", "2i", 0.0756, 0.1828, 0.9384], ["H", "2i", 0.1094, 0.5888, 0.668], ["H", "2i", 0.1235, 0.284, 0.0887], ["H", "2i", 0.2106, 0.452, 0.8427], ["H", "2i", 0.2327, 0.7104, 0.4023], ["H", "2i", 0.2134, 0.191, 0.5235], ["H", "2i", 0.3479, 0.4029, 0.6564], ["H", "2i", 0.3598, 0.111, 0.046], ["H", "2i", 0.4, 0.8741, 0.2069], ["H", "2i", 0.313, 0.6916, 0.9664], ["H", "2i", 0.4873, 0.9282, 0.6462], ["O", "2i", 0.3136, 0.5302, 0.1336], ["O", "2i", 0.4244, 0.36, 0.388], ["N", "2i", 0.3599, 0.7317, 0.8573], ["S", "2i", 0.4973, 0.5815, 0.7612]], "relaxed_in": "r²SCAN+rVV10", "starting_structure": "a measured one from the Crystallography Open Database"}, "values": {"sites": {"C1": {"Vzz_1e21_V_per_m2": 2.6, "asymmetry": 0.33}, "C2": {"Vzz_1e21_V_per_m2": 2.98, "asymmetry": 0.12}, "C3": {"Vzz_1e21_V_per_m2": 0.79, "asymmetry": 0.48}, "C4": {"Vzz_1e21_V_per_m2": 2.86, "asymmetry": 0.1}, "C5": {"Vzz_1e21_V_per_m2": 2.53, "asymmetry": 0.27}, "C6": {"Vzz_1e21_V_per_m2": -2.89, "asymmetry": 0.41}, "C7": {"Vzz_1e21_V_per_m2": 2.17, "asymmetry": 0.13}, "C8": {"Vzz_1e21_V_per_m2": 2.8, "asymmetry": 0.24}, "H1": {"Vzz_1e21_V_per_m2": 2.71, "asymmetry": 0.03, "isotope": "2H", "quadrupole_coupling_size_MHz": 0.187, "highest_NQR_line_MHz": 0.142}, "H2": {"Vzz_1e21_V_per_m2": 2.76, "asymmetry": 0.03, "isotope": "2H", "quadrupole_coupling_size_MHz": 0.191, "highest_NQR_line_MHz": 0.145}, "H3": {"Vzz_1e21_V_per_m2": 2.77, "asymmetry": 0.04, "isotope": "2H", "quadrupole_coupling_size_MHz": 0.192, "highest_NQR_line_MHz": 0.146}, "H4": {"Vzz_1e21_V_per_m2": 2.77, "asymmetry": 0.03, "isotope": "2H", "quadrupole_coupling_size_MHz": 0.191, "highest_NQR_line_MHz": 0.145}, "H5": {"Vzz_1e21_V_per_m2": 2.91, "asymmetry": 0.08, "isotope": "2H", "quadrupole_coupling_size_MHz": 0.201, "highest_NQR_line_MHz": 0.155}, "H6": {"Vzz_1e21_V_per_m2": 2.82, "asymmetry": 0.07, "isotope": "2H", "quadrupole_coupling_size_MHz": 0.195, "highest_NQR_line_MHz": 0.15}, "H7": {"Vzz_1e21_V_per_m2": 2.74, "asymmetry": 0.04, "isotope": "2H", "quadrupole_coupling_size_MHz": 0.19, "highest_NQR_line_MHz": 0.144}, "H8": {"Vzz_1e21_V_per_m2": 2.84, "asymmetry": 0.04, "isotope": "2H", "quadrupole_coupling_size_MHz": 0.196, "highest_NQR_line_MHz": 0.149}, "H9": {"Vzz_1e21_V_per_m2": 2.86, "asymmetry": 0.08, "isotope": "2H", "quadrupole_coupling_size_MHz": 0.198, "highest_NQR_line_MHz": 0.152}, "H10": {"Vzz_1e21_V_per_m2": 3.16, "asymmetry": 0.19, "isotope": "2H", "quadrupole_coupling_size_MHz": 0.219, "highest_NQR_line_MHz": 0.175}, "H11": {"Vzz_1e21_V_per_m2": 2.9, "asymmetry": 0.06, "isotope": "2H", "quadrupole_coupling_size_MHz": 0.2, "highest_NQR_line_MHz": 0.154}, "O1": {"Vzz_1e21_V_per_m2": 12.2, "asymmetry": 0.11, "isotope": "17O", "quadrupole_coupling_size_MHz": 7.52, "highest_NQR_line_MHz": 2.25}, "O2": {"Vzz_1e21_V_per_m2": 11.8, "asymmetry": 0.13, "isotope": "17O", "quadrupole_coupling_size_MHz": 7.3, "highest_NQR_line_MHz": 2.18}, "N": {"Vzz_1e21_V_per_m2": -10.2, "asymmetry": 0.34, "Vzz_axis": "at 74° to the line to its nearest atom, an H", "isotope": "14N", "quadrupole_coupling_size_MHz": 5.06, "highest_NQR_line_MHz": 4.22}, "S": {"Vzz_1e21_V_per_m2": 3.76, "asymmetry": 0.4, "isotope": "33S", "quadrupole_coupling_size_MHz": 6.3, "highest_NQR_line_MHz": 3.23}}}, "ground_state": {"method": "r²SCAN+rVV10", "program": "dft", "energy_above_hull_meV_per_atom": 178, "magnetic_order": "none"}, "notes_on_the_results": {"notes": ["By Löwdin's projections, N's p orbital along the axis of Vzz holds 1.75 electrons, and the two across it 1.25 each on average. These counts move charge from anions to cations, so they compare only between sites with like neighbours, and to about 0.03 electron. In our tests such counts followed large changes of a gradient, but not always those of about 10%.", "The remaining notes are on the crystal's structure and ground state.", "The crystal's relaxation moved far from the starting structure.", "Its volume ends 8% smaller and its cell's c ends 7% shorter than in the measured structure from which it began. The calculation leaves out thermal and zero-point expansion."]}, "run_times": {"this_property": ["r²SCAN+rVV10 single point with electric field gradients (46 atoms, 112 k-points): 20 s on 16 vCPUs (AMD EPYC).", "r²SCAN+rVV10 single point (46 atoms, 112 k-points): 20 s on 16 vCPUs (AMD EPYC).", "Together these used 11 vCPU-minutes."]}}